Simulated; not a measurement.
{"formula": "NbFeSb", "space_group": "F-43m", "property": "the elastic constants, and the bulk, shear and Young's moduli", "method": {"name": "small strains, starting from the crystal as relaxed in vdW-DF2", "program": "VASP 6.6.1", "run_in": "vdW-DF2", "as_run": ["VASP strained the relaxed crystal, in vdW-DF2."], "in_general": "The cell is strained slightly along each independent direction, its atoms are relaxed, and the elastic constants are read from the stresses, in the ground state's own method and magnetic order. The moduli are Hill's means for a dense polycrystal at 0 K. They say how a perfect crystal gives at first, and nothing of when it yields or breaks. Our DFT code, VASP or ABINIT gives the forces and stresses, and our own scripts fit the constants to them. Outside our DFT code they also relax the atoms, and they correct VASP's stress for its cutoff."}, "notes": ["VASP strained the relaxed crystal, in vdW-DF2."], "values": {"bulk_modulus_in_GPa": 133, "shear_modulus_in_GPa": 64, "Young's_modulus_in_GPa": 165}, "structure": {"cell": {"a": 6.105}, "sites": [["Nb", "4a", 0, 0, 0], ["Fe", "4c", 0.25, 0.25, 0.25], ["Sb", "4b", 0.5, 0.5, 0.5]], "relaxed_in": "vdW-DF2", "starting_structure": "a calculated one from the Materials Project"}, "notes_on_the_results": {"notes": ["Elastic constants in GPa (atoms relaxed under strains of about 1%): C₁₁ = 248, C₁₂ = 76.2, C₄₄ = 51.9.", "A polycrystal, by Hill's mean: bulk modulus 133 GPa, shear modulus 63.5 GPa, Young's modulus 165 GPa, Poisson's ratio 0.29."]}, "run_times": {"this_calculation": ["The learned potential PET-OMat, finite-difference Hessian to precondition DFT's relaxation, 2 runs (3 atoms): 10 to 11 s each on 4 vCPUs (AMD EPYC).", "VASP, vdW-DF2 relaxation in a fixed cell for the elastic constants, 2 runs (3 atoms, 1,024 k-points): 2.3 min (2 steps) and 3.0 min (3 steps) on 16 vCPUs (Intel Xeon).", "Together these used 86 vCPU-minutes."]}}